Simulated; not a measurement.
{"formula": "AgAu3ZnGa", "space_group": "P2_1/m", "property": "plasma frequency and Fermi velocity", "method": {"name": "r²SCAN", "program": "The DFT code and BoltzTraP2 26.3.1", "known_error": "In our tests on 28 metals, its plasma frequencies missed the measured ones by 13% in the median and were mostly too high, most of all in the magnets Fe and FeSn, at 1.7 and 2.6 times the measured."}, "notes": ["BoltzTraP2 interpolated the bands from 15484 irreducible k-points. The sums over the Fermi surface are at 300 K, without spin–orbit coupling. The plasma frequency is Drude's, unscreened. All electrons are taken to have one mean free path λ, which isn't calculated. Correlations that make electrons heavier are left out."], "structure": {"cell": {"a": 6.692, "b": 3.829, "c": 8.545, "beta": 112.91}, "sites": [["Ag", "2e", -0.0015, 0.25, 0.1182], ["Au", "2e", 0.3326, 0.25, 0.4406], ["Au", "2e", 0.3396, 0.25, 0.9832], ["Au", "2e", 0.7171, 0.25, 0.3153], ["Zn", "2e", 0.6317, 0.25, 0.7879], ["Ga", "2e", 0.9832, 0.25, 0.6464]], "relaxed_in": "r²SCAN", "starting_structure": "a calculated one from the Alexandria database"}, "values": {"plasma_frequency_eV": 6.36, "rms_fermi_velocity_1e5_m_per_s": 9.91, "resistivity_times_mean_free_path_1e-16_ohm_m2": 12.8, "lowest_plasma_frequency_eV": 6.21, "highest_plasma_frequency_eV": 6.48, "resistivity_times_mean_free_path_along_best_axis_1e-16_ohm_m2": 12.3, "resistivity_times_mean_free_path_along_worst_axis_1e-16_ohm_m2": 13.4}, "ground_state": {"method": "r²SCAN", "program": "dft", "energy_above_hull_meV_per_atom": 78, "magnetic_order": "none"}, "notes_on_the_results": {"notes": ["The plasma frequency is 6.48 eV along b, 6.37 at 20° from [101] and 6.21 at 5° from [10−1], with a root mean square of 6.36. On their own k-mesh, these sums have 0.26 states per eV and atom at the Fermi level.", "The resistivity times λ is 12.3 × 10⁻¹⁶ Ω m² along b, 12.7 at 4° from a and 13.4 at 4° from the normal to the ab plane, with a harmonic mean of 12.8."]}, "run_times": {"this_property": ["r²SCAN single point with band energies, 35 runs (12 atoms, 240 k-points): from 10 s (bands at 109 k-points) to 53 s (bands at 910 k-points) on 16 vCPUs, summing to 18 min.", "BoltzTraP2, band interpolation and Boltzmann transport, 4 runs (12 atoms, 6 bands): from 11 s (109 irreducible k-points) to 24 s (2,075 irreducible k-points) on 4 vCPUs (Intel Xeon), summing to 61 s.", "BoltzTraP2, band interpolation and Boltzmann transport, 2 runs (12 atoms, 6 bands): 84 s (5,694 irreducible k-points) and 18 min (15,484 irreducible k-points) on 32 vCPUs (Intel Xeon).", "Together these used 15 vCPU-hours."]}}